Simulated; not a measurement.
{"formula": "TiV2O4", "space_group": "Fd-3m", "property": "dielectric response", "method": {"name": "PBEsol+U (U = 2.4 eV on V) perturbation theory, at 0 K, in its magnetic order and averaged over that order's domains", "program": "dft", "known_error": "In our tests of PBEsol on magnetic insulators, nearly all with a U, the electronic permittivity was typically 17% above the measured one (17 crystals, whose mean errors ran from 5 to 40%), and the static one typically 15% off, mostly too high, and at worst by about 43% (19, many measured at room temperature)."}, "notes": ["The indices and the reflectance, at normal incidence, hold well below the gap and above the vibrations, and the polarisability is by Clausius and Mossotti's relation.", "Tensors have x along a and y in the plane of a and b, and a Born tensor is that of the atom at its site's listed position, with a row for each direction of the field.", "The listed frequencies are harmonic, at Γ and transverse, with each degenerate set given once. Stability away from Γ wasn't calculated.", "The remaining notes are on the crystal's structure and ground state.", "In our tests on oxides, the gap in r²SCAN with a U missed measured ones by 0.5 eV on average, and was about as often too wide as too narrow.", "r²SCAN+U can choose the wrong magnetic order, or give one to a crystal that really has none."], "caution": "Some of these results are doubtful; see the notes after them.", "values": {"static_permittivity": 11.8, "electronic_permittivity": 7.99, "ionic_permittivity": 3.79, "refractive_index": 2.83, "principal_refractive_indices": [2.826, 2.826, 2.826], "birefringence": 0.0, "reflectance_below_the_gap": 0.228, "electronic_polarisability_Å3_per_formula_unit": 12.7, "static_permittivity_tensor": [[11.8, 0, 0], [0, 11.8, 0], [0, 0, 11.8]], "electronic_permittivity_tensor": [[7.99, 0, 0], [0, 7.99, 0], [0, 0, 7.99]], "born_charges_e": [{"site": "Ti", "mean": 4.46}, {"site": "V", "mean": 1.85, "tensor": [[1.85, -0.17, -0.17], [-0.17, 1.85, -0.17], [-0.17, -0.17, 1.85]]}, {"site": "O", "mean": -2.04, "tensor": [[-2.04, -0.81, -0.81], [-0.81, -2.04, -0.81], [-0.81, -0.81, -2.04]]}], "infrared_active_frequencies_cm-1": [193, 349, 395, 621], "permittivity_that_each_adds": [0.04, 0.1, 0.78, 2.86], "other_optical_frequencies_cm-1": [175, 230, 253, 312, 320, 356, 374, 410, 430, 652, 668, 685], "highest_polar_longitudinal_frequency_cm-1": 728}, "structure": {"origin_choice": 2, "cell": {"a": 8.521}, "sites": [["Ti", "8a", 0.125, 0.125, 0.125], ["V", "16d", 0.5, 0.5, 0.5], ["O", "32e", 0.2502, 0.2502, 0.2502]], "relaxed_in": "r²SCAN+U (U = 1.4 eV on Ti and 1 eV on V)", "starting_structure": "a calculated one from the Open Quantum Materials Database"}, "ground_state": {"method": "r²SCAN+U", "program": "dft", "energy_above_hull_meV_per_atom": 0, "magnetic_order": "antiferromagnetic"}, "notes_on_the_results": {"notes": ["Perturbation theory here doesn't take r²SCAN+U with spin, so the crystal was relaxed again in PBEsol+U, with a U of 2.4 eV on V. These results are for that crystal, and the structure that is given is the one from which it began. The new cell is 1.5% smaller, and its gap on the k-mesh is 1.20 eV.", "Of the 3.79 that the ions add to the mean permittivity, 2.86 comes from the vibration at 621 cm⁻¹ (kinetic energy 71% O and 29% Ti) and 0.78 from that at 395 cm⁻¹ (70% O and 30% V). The lowest vibration that adds 0.1 or more is at 349 cm⁻¹ (67% V and 26% Ti), and adds 0.10. The polar vibrations' mean frequency, weighted by what each adds and taken over inverse squares, is 531 cm⁻¹. That leaves out those under 349 cm⁻¹, which together add only 0.04.", "The lowest optical vibration's kinetic energy is 72% V and 28% O, and the highest one's 100% O.", "With so narrow a gap the electronic permittivity can be far off.", "The structure's symmetry forbids piezoelectricity.", "The remaining notes are on the crystal's structure and ground state.", "In its magnetic order, a distortion strains the crystal by up to 0.4% and shifts atoms by up to 0.03 Å, which is averaged out in the structure that is given."]}, "run_times": {"this_property": ["PBEsol+U single point (28 atoms, 36 k-points, spin-polarised): 48 s on 4 vCPUs (Intel Xeon).", "PBEsol+U single point (28 atoms, 150 k-points, spin-polarised): 40 s on 16 vCPUs (AMD EPYC).", "PBEsol+U relaxation (28 atoms, 36 k-points, spin-polarised, 5 steps): 60 s on 16 vCPUs (Intel Xeon).", "PBEsol+U single point with band energies, 3 runs (28 atoms, 150 k-points, spin-polarised): from 48 s (bands at 12 k-points) to 90 s (bands at 30 k-points) on 16 vCPUs (Intel Xeon), summing to 3.5 min.", "PBEsol+U DFPT Γ-point phonons, permittivity and Born charges with their ground state (28 atoms, 72 k-points, 144-point k-mesh for the field's response in a reduced basis, spin-polarised): 18 min on 32 vCPUs (Intel Xeon).", "Together these used 11 vCPU-hours."]}}